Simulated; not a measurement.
{"formula": "Ca2PtAl", "space_group": "R3m", "property": "plasma frequency and Fermi velocity", "method": {"name": "r²SCAN+rVV10", "program": "The DFT code and BoltzTraP2 26.3.1", "known_error": "In our tests on 28 metals, its plasma frequencies missed the measured ones by 13% in the median and were mostly too high, most of all in the magnets Fe and FeSn, at 1.7 and 2.6 times the measured."}, "notes": ["BoltzTraP2 interpolated the bands from 208 irreducible k-points. The sums over the Fermi surface are at 300 K, without spin–orbit coupling. The plasma frequency is Drude's, unscreened. All electrons are taken to have one mean free path λ, which isn't calculated. Correlations that make electrons heavier are left out."], "structure": {"cell": {"a": 4.28, "c": 21.902}, "sites": [["Ca", "3a", 0, 0, 0], ["Ca", "3a", 0, 0, 0.1763], ["Pt", "3a", 0, 0, 0.421], ["Al", "3a", 0, 0, 0.7551]], "relaxed_in": "r²SCAN+rVV10", "starting_structure": "a calculated one from the Alexandria database"}, "values": {"plasma_frequency_eV": 4.3, "rms_fermi_velocity_1e5_m_per_s": 5.54, "resistivity_times_mean_free_path_1e-16_ohm_m2": 16.2, "lowest_plasma_frequency_eV": 4.05, "highest_plasma_frequency_eV": 4.42, "resistivity_times_mean_free_path_along_best_axis_1e-16_ohm_m2": 15.3, "resistivity_times_mean_free_path_along_worst_axis_1e-16_ohm_m2": 18.3}, "ground_state": {"method": "r²SCAN+rVV10", "program": "dft", "energy_above_hull_meV_per_atom": 79, "magnetic_order": "none"}, "notes_on_the_results": {"notes": ["The plasma frequency is 4.42 eV in the ab plane and 4.05 along c, with a root mean square of 4.30. On their own k-mesh, these sums have 0.67 states per eV and atom at the Fermi level.", "The resistivity times λ is 15.3 × 10⁻¹⁶ Ω m² in the ab plane and 18.3 along c, with a harmonic mean of 16.2."]}, "run_times": {"this_property": ["r²SCAN+rVV10 single point with band energies, 2 runs (4 atoms, 400 k-points): 11 s (bands at 208 k-points) and 12 s (bands at 88 k-points) on 4 vCPUs (Intel Xeon).", "r²SCAN+rVV10 single point with band energies (4 atoms, 400 k-points, bands at 320 k-points): 11 s on 16 vCPUs (AMD EPYC).", "BoltzTraP2, band interpolation and Boltzmann transport, 2 runs (4 atoms, 4 bands): 10 s (208 irreducible k-points) and 11 s (88 irreducible k-points) on 4 vCPUs (AMD EPYC).", "Together these used 5.9 vCPU-minutes."]}}